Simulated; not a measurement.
{"formula": "KCeO2", "space_group": "R-3m", "property": "Bader charges", "method": {"name": "r²SCAN+U (U = 1 eV on Ce), with Bader's analysis of the density", "program": "our DFT code", "known_error": "In our tests on over 100 crystals, our DFT code's and VASP's mean charges of an element differed by 0.01 e in the median, and by about 0.3 e at most, in perchlorates, where our DFT code's match a calculation with all the electrons."}, "notes": ["A Bader charge is not an oxidation state: in a salt it's usually smaller, and in an alloy it also counts how the atoms share the space.", "Our own script averages the atoms' charges, and gives any maximum of the density on a bond between two like atoms of a non-metal or metalloid to those atoms.", "The remaining notes are on the crystal's structure and ground state.", "In our tests on UO₂, CeO₂ and CeF₃, the gap in r²SCAN+U was about 1 to 3 eV too narrow (against the measured gaps in Chen and Kaltsoyannis, J. Phys. Chem. C 126, 11426, 2022; Lukens et al., Chemical Science, 2023; and Itoh et al., Journal of Luminescence, 2009).", "r²SCAN+U can choose the wrong magnetic order, or give one to a crystal that really has none."], "structure": {"cell": {"a": 3.66, "c": 18.636}, "sites": [["K", "3a", 0, 0, 0], ["Ce", "3b", 0, 0, 0.5], ["O", "6c", 0, 0, 0.2307]], "relaxed_in": "r²SCAN+U (U = 1 eV on Ce)", "starting_structure": "a calculated one from the Alexandria database"}, "values": {"mean_charges_e": {"K": 0.81, "Ce": 2.02, "O": -1.41}, "mean_basin_volumes_Å3": {"K": 19.8, "Ce": 18.6, "O": 16.9}}, "ground_state": {"method": "r²SCAN+U", "program": "our DFT code", "energy_above_hull_meV_per_atom": 0, "magnetic_order": "antiferromagnetic"}, "run_times": {"this_property": ["Our DFT code, r²SCAN+U single point with Bader charges (16 atoms, 128 k-points, spin-polarised): 84 s on 16 vCPUs (Intel Xeon)."]}}